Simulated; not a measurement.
{"formula": "DyFe2Ge2", "space_group": "I4/mmm", "property": "magnetic moments under pressure", "method": {"name": "r²SCAN, from cells of slightly less and more volume with the shape and atoms relaxed, at 0 K", "program": "our DFT code", "known_error": "In our tests of r²SCAN on three strongly magnetic metals, the net moment's fall with pressure was within 12% of the measured one in two of them, but three times too small in YFe₂, and in 29 crystals whose d ln m/d ln V was 1 or more, another meta-GGA found no magnetic order in half, and typically differed by a factor of two in the rest; none of those tests used our PAW files with 4f in the core."}, "notes": ["The remaining notes are on the crystal's structure and ground state.", "Dy is calculated as trivalent, with its 4f electrons held in the core, so their moment and levels are left out. Its PAW file is pslibrary's, regenerated with an added f projector that was set by agreement with VASP.", "r²SCAN can give a metal moments that are too large, or that the real one lacks, and can choose the wrong order."], "structure": {"cell": {"a": 3.91, "c": 10.864}, "sites": [["Dy", "2a", 0, 0, 0], ["Fe", "4d", 0, 0.5, 0.25], ["Ge", "4e", 0, 0, 0.386]], "relaxed_in": "r²SCAN", "starting_structure": "a measured one from the Crystallography Open Database"}, "values": {"log_moment_slope_with_log_volume": 0.55, "hydrostatic_bulk_modulus_GPa": 117}, "ground_state": {"method": "r²SCAN", "program": "our DFT code", "energy_above_hull_meV_per_atom": 0, "magnetic_order_without_4f_moments": "ferromagnetic"}, "notes_on_the_results": {"notes": ["With 2% less and more volume (steps of 0.02 in ln V), and the shape and atoms relaxed, in the same magnetic order, the pressure changes by +2.45 and −2.23 GPa, which is a bulk modulus of 117 GPa. Each 1% of volume changes a by 0.34% and c by 0.32%.", "The integral of the spin density's size, which is 1.24 μB per atom, changes by −1.11% when squeezed and by +1.10% when stretched, so d ln m/d ln V is 0.55. The net moment changes by −0.037 and +0.037 μB per formula unit."]}, "run_times": {"this_property": ["Our DFT code, r²SCAN relaxation in a fixed cell, 5 runs (5 atoms, 1,125 k-points, spin-polarised): from 10 s (1 step) to 15 s (2 steps) on 16 vCPUs (AMD EPYC), summing to 64 s."]}}